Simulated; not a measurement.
{"formula": "CH3NdO7S", "space_group": "P4_3", "property": "Bader charges", "method": {"name": "r²SCAN+rVV10, with Bader's analysis of the density", "program": "our DFT code", "known_error": "In our tests on ten compounds of lanthanides with 4f in the core, our DFT code's charge on the lanthanide was 0.03 to 0.08 e higher than VASP's, and no other element's differed by more."}, "notes": ["Sites are numbered by element in the order of the structure's list, and are given only where an element's atoms differ by 0.05 e or more.", "A Bader charge is not an oxidation state: in a salt it's usually smaller, and in an alloy it also counts how the atoms share the space.", "Our own script averages the atoms' charges, and gives any maximum of the density on a bond between two like atoms of a non-metal or metalloid to those atoms.", "The remaining notes are on the crystal's structure and ground state.", "Nd is calculated as trivalent, with its 4f electrons held in the core, so their moment and levels are left out. Its PAW file is pslibrary's, regenerated with an added f projector that was set by agreement with VASP.", "The gap in r²SCAN+rVV10 is usually too narrow, but the 4f levels that are left out, above all Pr's and Tb's, can really lie inside a wide gap, and make the real one narrower still."], "values": {"mean_charges_e": {"Nd": 2.39, "H": 0.46, "C": 1.69, "S": 4.12, "O": -1.37}, "charges_of_unlike_sites_e": {"H1": 0.12, "H2": 0.63, "H3": 0.64, "O1": -1.31, "O2": -1.44, "O3": -1.45, "O4": -1.29, "O5": -1.43, "O6": -1.26, "O7": -1.43}, "mean_basin_volumes_Å3": {"Nd": 15.9, "H": 2.9, "C": 6.3, "S": 3.3, "O": 14.7}}, "structure": {"cell": {"a": 6.879, "c": 11.581}, "sites": [["Nd", "4a", 0.1106, 0.3566, 0], ["H", "4a", 0.0077, 0.8401, 0.9567], ["H", "4a", 0.1697, 0.5958, 0.7742], ["H", "4a", 0.373, 0.5369, 0.82], ["C", "4a", 0.0954, 0.8476, 0.0356], ["S", "4a", 0.2538, 0.3852, 0.3105], ["O", "4a", 0.0126, 0.8533, 0.3235], ["O", "4a", 0.1316, 0.3338, 0.2105], ["O", "4a", 0.1337, 0.4645, 0.4037], ["O", "4a", 0.1403, 0.6938, 0.0875], ["O", "4a", 0.2087, 0.6485, 0.6033], ["O", "4a", 0.2393, 0.5631, 0.8446], ["O", "4a", 0.3989, 0.5353, 0.2762]], "relaxed_in": "r²SCAN+rVV10", "starting_structure": "a measured one from the Crystallography Open Database"}, "ground_state": {"method": "r²SCAN+rVV10", "program": "our DFT code", "energy_above_hull_meV_per_atom": 34, "magnetic_order_without_4f_moments": "none"}, "run_times": {"this_property": ["Our DFT code, r²SCAN+rVV10 single point with Bader charges (52 atoms, 72 k-points): 44 s on 16 vCPUs (AMD EPYC)."]}}